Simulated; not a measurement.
{"formula": "ZnCoSnO4", "space_group": "Imma", "property": "band gap", "method": {"name": "HSE06, without phonons or spin–orbit coupling, but for the values that name the coupling", "program": "dft", "known_error": "In our tests on 44 magnetic insulators of 3d metals, HSE06 missed the measured gap, mostly an edge of absorption, by 0.7 eV on average, and was usually too wide."}, "notes": ["Whether the gap is direct is judged in the zone of the magnetic cell, which is twice as large as the crystal's primitive cell and folds its bands.", "That is with the moments along c, and is only an estimate, since a magnet's band edges may be other states in the two methods.", "The remaining notes are on the crystal's structure and ground state.", "r²SCAN+U can choose the wrong magnetic order, or give one to a crystal that really has none."], "structure": {"cell": {"a": 5.982, "b": 6.237, "c": 8.691}, "sites": [["Zn", "4e", 0, 0.25, 0.6405], ["Co", "4c", 0.25, 0.25, 0.25], ["Sn", "4a", 0, 0, 0], ["O", "8h", 0, 0.016, 0.2344], ["O", "8i", 0.2333, 0.25, 0.0015]], "relaxed_in": "r²SCAN+U (U = 2.3 eV on Co)", "starting_structure": "a calculated one from the Alexandria database"}, "values": {"band_gap_eV": 2.31, "gap_type": "direct", "least_direct_gap_eV": 2.31, "band_gap_with_spin_orbit_eV": 2.31, "sizes_of_the_largest_moments_within_atomic_spheres_μB": {"Co": 2.62}}, "ground_state": {"method": "r²SCAN+U", "program": "dft", "energy_above_hull_meV_per_atom": 0, "band_gap_eV": 1.36, "band_gap_with_spin_orbit_eV": 1.36, "magnetic_order": "antiferromagnetic"}, "notes_on_the_results": {"notes": ["Spin–orbit coupling doesn't change the gap in r²SCAN+U on this structure, and so is taken not to change HSE06's."]}, "run_times": {"this_property": ["HSE06 single point with band energies (28 atoms, 24 k-points, bands at 4 k-points, spin-polarised): 65 s on 16 vCPUs (AMD EPYC)."]}}